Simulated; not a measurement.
{"formula": "Ba2Sr(BO3)2", "space_group": "R-3m", "property": "electric field gradients and quadrupole couplings", "method": {"name": "r²SCAN", "program": "dft", "known_error": "In our tests on 74 crystals, 83 quadrupole couplings of various elements lay typically 10% from the measured ones, and within 25% four times in five, though small ones can be far off."}, "notes": ["The gradients are for atoms at rest. Vzz is the tensor's principal value of largest size. A coupling is the size of eQVzz/h, for the isotope's tabulated quadrupole moment Q (Stone, IAEA, INDC(NDS)-0833, 2021).", "The remaining notes are on the crystal's structure and ground state.", "The gap in r²SCAN is typically 20 to 30% too narrow, by our tests."], "caution": "The crystal's structure or ground state is in some doubt; see the notes after the results.", "structure": {"cell": {"a": 5.517, "c": 18.761}, "sites": [["Ba", "6c", 0, 0, 0.2111], ["Sr", "3a", 0, 0, 0], ["B", "6c", 0, 0, 0.4231], ["O", "18h", 0.1449, 0.8551, 0.5771]], "relaxed_in": "r²SCAN", "starting_structure": "a calculated one from the Open Quantum Materials Database"}, "values": {"sites": {"Ba": {"Vzz_1e21_V_per_m2": 16.4, "asymmetry": 0.0, "isotope": "137Ba", "quadrupole_coupling_size_MHz": 93.7, "highest_NQR_line_MHz": 46.9}, "Sr": {"Vzz_1e21_V_per_m2": -8.84, "asymmetry": 0.0, "isotope": "87Sr", "quadrupole_coupling_size_MHz": 65.2, "highest_NQR_line_MHz": 10.9}, "B": {"Vzz_1e21_V_per_m2": 2.71, "asymmetry": 0.0, "Vzz_axis": "along c", "isotope": "11B", "quadrupole_coupling_size_MHz": 2.66, "highest_NQR_line_MHz": 1.33}, "O": {"Vzz_1e21_V_per_m2": -4.98, "asymmetry": 0.77, "isotope": "17O", "quadrupole_coupling_size_MHz": 3.09, "highest_NQR_line_MHz": 0.847}}}, "ground_state": {"method": "r²SCAN", "program": "dft", "energy_above_hull_meV_per_atom": 7, "magnetic_order": "none"}, "notes_on_the_results": {"notes": ["By Löwdin's projections, B's p orbital along the axis of Vzz holds 0.55 electrons, and the two across it 0.65 each on average. These counts move charge from anions to cations, so they compare only between sites with like neighbours, and to about 0.03 electron. In our tests an imbalance of under 0.2 electron followed the gradient poorly.", "The remaining notes are on the crystal's structure and ground state.", "The crystal lies 7 meV per atom above another structure of this formula, one from OQMD in space group C2/m."]}, "run_times": {"this_property": ["r²SCAN single point with electric field gradients (11 atoms, 245 k-points): 8 s on 4 vCPUs (AMD EPYC).", "r²SCAN single point (11 atoms, 245 k-points): 9 s on 4 vCPUs (AMD EPYC).", "Together these used 68 vCPU-seconds."]}}